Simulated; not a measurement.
{"formula": "BaFe2P2", "space_group": "I4/mmm", "property": "Bader charges", "method": {"name": "r²SCAN, with Bader's analysis of the density", "program": "our DFT code", "known_error": "In our tests on over 100 crystals, our DFT code's and VASP's mean charges of an element differed by 0.01 e in the median, and by about 0.3 e at most, in perchlorates, where our DFT code's match a calculation with all the electrons."}, "notes": ["A Bader charge is not an oxidation state: in a salt it's usually smaller, and in an alloy it also counts how the atoms share the space.", "Our own script averages the atoms' charges, and gives any maximum of the density on a bond between two like atoms of a non-metal or metalloid to those atoms.", "Electrons between the atoms, as in an electride, count as an atom's unless the density has a maximum there.", "The remaining notes are on the crystal's structure and ground state.", "In square sheets of Fe in tetrahedra, r²SCAN gives moments that are too large, and often a gap. Real crystals with such sheets are mostly metals, with smaller moments or, as in FeSe and LiFeAs, no magnetic order.", "r²SCAN can give a metal moments that are too large, or that the real one lacks, and can choose the wrong order."], "caution": "The crystal's structure or ground state is in some doubt; see the notes after the results.", "structure": {"cell": {"a": 3.899, "c": 12.69}, "sites": [["Ba", "2a", 0, 0, 0], ["Fe", "4d", 0, 0.5, 0.25], ["P", "4e", 0, 0, 0.3472]], "relaxed_in": "r²SCAN", "starting_structure": "a measured one from the Crystallography Open Database"}, "values": {"mean_charges_e": {"Ba": 1.34, "Fe": 0.54, "P": -1.21}, "mean_basin_volumes_Å3": {"Ba": 25.5, "Fe": 12.1, "P": 23.4}}, "ground_state": {"method": "r²SCAN", "program": "our DFT code", "energy_above_hull_meV_per_atom": 0, "magnetic_order": "antiferromagnetic"}, "notes_on_the_results": {"notes": ["The remaining notes are on the crystal's structure and ground state.", "Its volume ends 5% larger than in the measured structure from which it began, which is beyond the usual error.", "In its magnetic order, a distortion strains the crystal by up to 1.8%, which is averaged out in the structure that is given."]}, "run_times": {"this_property": ["Our DFT code, r²SCAN single point with Bader charges (10 atoms, 512 k-points, spin-polarised): 44 s on 16 vCPUs (AMD EPYC)."]}}